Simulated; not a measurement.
{"title": "PF₃ breaking the Si–O back bond of (*O)₃SiF, on α-cristobalite SiO₂(101) with 4.9 single silanols per nm²", "sort": "cleavage of a back bond", "process": "chemical etching, by neutral molecules or atoms in a vacuum, with no ions, light or solvent", "equation": "(*O)₃SiF + PF₃(g) → (*O)₂SiF₂ + *OPF₂", "notation": "A star marks an atom that is bound to the rest of the solid, a dot a dangling bond, and (g) one molecule or atom in the gas.", "surface": "α-cristobalite SiO₂(101) with 4.9 single silanols per nm². On the reacting Si atom, F took the place of OH.", "molecules": ["PF₃, phosphorus trifluoride"], "series": [{"series": "A molecule breaks one of a surface atom's bonds (the proton's relay: none; the surface: α-cristobalite SiO₂(101) with 4.9 single silanols per nm²; the site: 1; the bond: to *O (a back bond); the atom's end groups: F; the atom's bonds to the solid: 3)", "what_changes": "the etchant", "here": "PF₃"}, {"series": "A molecule breaks one of a surface atom's bonds (the etchant: PF₃; the proton's relay: none; the atom's end groups: F; the atom's bonds to the solid: 3; the kind of bond: one to the solid)", "what_changes": "the surface and its site", "here": "α-cristobalite SiO₂(101) with 4.9 single silanols per nm²; site 1; (*O)₃SiF; bond to *O (a back bond)"}, {"series": "A molecule breaks one of a surface atom's bonds (the etchant: PF₃; the proton's relay: none; the surface: α-cristobalite SiO₂(101) with 4.9 single silanols per nm²; the site: 1; the atom's end groups at first: F; the kind of bond: one to the solid; the earlier steps' gas: HF)", "what_changes": "the number of earlier steps on that atom", "here": "0, (*O)₃SiF, bond to *O (a back bond)"}], "method": {"slab": "The slab was cut from the bulk crystal, with two sheets of tetrahedra. Its lowest layers are held at the bulk's places, and their cut bonds are capped with H. Its top was annealed with the learned potential PET-MAD-S 1.6, and r²SCAN+rVV10 then chose among several forms. For this record DFT relaxed all but the 40 held atoms of the slab's 111 (Si₃₂H₁₅O₆₃F), in a periodic cell of 12.86 by 12.86 Å at 99° (1.63 nm²) that is 25 Å high. The cell's sides and the held atoms' places were set beforehand, with our DFT code, another plane-wave PAW code.", "dft": "Plane-wave PAW DFT in VASP 6.6.1, with a cutoff of 500 eV, the Γ point alone, Gaussian smearing of 0.01 eV and a dipole correction. Each gas is one molecule in a box, at the same cutoff. The PAW datasets are VASP's F_GW_new, H_GW, O_GW_new, P_h and Si, whose projectors are applied in real space on slabs. Structures were converged on r²SCAN+rVV10's own forces, to 0.03 eV/Å unless a doubt says otherwise, by our optimiser, in which a learned potential only chooses the next point. Each energy is then a single point from a fresh start, with its total moment held at a whole number. Where a closed shell on a slab had orbitals that polarise easily, or a narrow gap, a start with opposed moments was tried too, and a triplet if that won, if the gap was narrow or, in r²SCAN+rVV10, if one atom had filled and empty levels close together. A molecule with a small gap was tried at other total moments. Other methods began from r²SCAN+rVV10's moments, and on a slab kept an open shell's total. The lowest state is given, and that search can miss a lower one. The values in HSE06-D3(BJ), rev-vdW-DF2 and RPBE are such single points on r²SCAN+rVV10's structures, and not those methods' own minima or saddles. RPBE has no dispersion term, so can put a state that dispersion binds, as it does a large adsorbed molecule, far too high. Short launches in RPBE start each run, seed its spins, and print the charges of r²SCAN+rVV10's orbitals, which they then hold still. Their energies and forces, of which VASP can warn, aren't used. HSE06's exact exchange is on VASP's coarser grid (PRECFOCK = Fast), which by an estimate puts about 1% of such cases off by 0.02 to 0.05 eV, or over 10% of a small value.", "search": "Paths were searched with the potential PET-MAD (PET-MAD-S 1.6, learned from r²SCAN without spin), with D3(BJ) added. From 3 choices of reacting atoms it relaxed 179 poses with the bonds half made, tried to climb from 29 of them to saddles, and drove the bonds from 16 other starts, and found 17 paths, repeats included. 4 of the lowest paths were then tried in DFT. The record gives one that runs downhill from the gas if there is one, and otherwise the lowest, preferring those without side reactions. Each saddle has a negative curvature in DFT, and was followed down on both sides. A lower path, or another reaction altogether, may exist. Any barrier between the gas and the path's start wasn't searched for in DFT. Beside those counts, a second search from 38 new starts, with another learned potential, offered DFT one further path. The lowest product was also sought by a second search, from new starts.", "clusters": "A value “on a cluster” is the slab's in HSE06-D3(BJ), plus the named method's less HSE06-D3(BJ)'s on H5F4O3PSi2, which is cut from each structure around the reacting atoms, with H on its 5 cut bonds. A gas is its own cluster. Those runs are PySCF's, all-electron and scalar-relativistic (X2C), with density fitting and no counterpoise correction. The functionals are in x2c-TZVPPall with added diffuse functions, and the VV10 and rVV10 terms are evaluated on densities that were converged without them. CCSD(T) is on restricted Hartree–Fock orbitals in x2c-TZVPPall, with a frozen core, and without the empty natural orbitals that MP2 and HSE06 hardly fill. MP2 adds those orbitals and the step to x2c-QZVPPall with diffuse functions, without extrapolating. Whatever the cluster leaves out, such as most of a molecule's binding by dispersion, stays the hybrid's. As a test of the cut, the change from r²SCAN+rVV10 to HSE06-D3(BJ) in the barrier differs by 0.01 eV between cluster and slab, or 0% of that value. In six steps of deposition, ωB97M-V's values on a cluster lay a mean 0.07 eV (6%) from its values on the whole slab in our DFT code, mostly binding more, and 0.19 eV (25%) for one adsorption.", "zero_point_terms": "They are harmonic, from the vibrations of 10 atoms at and around the reacting bonds, with all the others held. DFT's are from central differences of 0.03 Å, which soften the turning of an X–H, so that a free H₂'s or HF's reads up to about 200i cm⁻¹. "}, "known_errors": ["Where 17 saddles from the same search were set against experiments, mostly for small molecules on silicon and metals, r²SCAN+rVV10's energy from the gas was off by 0.38 eV on average (70% of their mean size), and too low in 16. Against seven measured activation energies of eliminations from silanes, halodisilanes and germanes in the gas, r²SCAN+rVV10 with zero-point terms was off by 0.18 eV on average (8%), and missed our mark on the changes between like reactions (0.28 eV off, or about 100% of their mean size). On those molecules ωB97M-V (7%) and CCSD(T) (5%) met our marks. The highest step of one atom's removal didn't predict the measured activation energies of eight whole etches of Si and SiO₂, and missed our mark. Three of those, all by halogens or their atoms, had a stage for which no path to a stable product was found, and the other five were off by 0.8 eV on average (about 80%). These checks, and any counts of repeated searches, are from calculations in our DFT code, another code. The quickest 26 of 28 steps that were searched afresh in both codes had the same sort of outcome, though in one a search found only a part of the path. Their r²SCAN+rVV10 barriers and other energies differed by a mean 0.018 eV (under 2%), and by at most 0.05 eV but for two reaction energies (0.13 and 0.28 eV), whose searches probably found different products. The other 2 weren't compared.", "In a random 44 steps with a whole barrier, a harder search from another seed moved that by a mean 0.04 eV (3%), and lowered no highest saddle by over 0.05 eV, but in two it found only a barrier 0.3 or 0.5 eV (5 or 48%) higher. Of eight with a partial or stray path, it lowered one by 1.05 eV (75% of those barriers' mean). Of 11 with no barrier, it gave a saddle in one. ", "Energies are electronic ones, extrapolated to no smearing, with no zero-point, thermal or entropy terms and no spin–orbit coupling. They hold for this slab and coverage, and the slab's size wasn't varied for this case."], "reacting_bonds": {"mechanism_searched": "The reacting Si atom gains F, and the O atom from which it parts gains PF₂.", "site_and_mechanism": "directly", "bonds_to_form": ["Si81–F113", "O85–P112"], "bonds_to_break": ["F113–P112", "Si81–O85"]}, "outcome": "One saddle was found on the path.", "values": [{"quantity": "barrier", "definition": "The energy of the saddle less that of the adsorbed complex. The path itself starts 0.04 eV above the latter, and no barrier between those two was calculated.", "eV": {"r²SCAN+rVV10": 2.05, "CCSD(T) on a cluster": 2.34, "HSE06-D3(BJ)": 2.23, "rev-vdW-DF2": 1.92, "RPBE": 2.35, "ωB97M-V on a cluster": 2.13}, "agreement": "The slab's 3 methods with dispersion span 0.31 eV, or 15% of r²SCAN+rVV10's value.", "zero_point_term_to_add_eV": {"r²SCAN+rVV10": -0.02}}, {"quantity": "saddle's energy from the gas", "definition": "The energy of the saddle less that of the reactants apart. It's negative where the saddle lies below the gas's level.", "eV": {"r²SCAN+rVV10": 1.74, "CCSD(T) on a cluster": 2.05, "HSE06-D3(BJ)": 1.92, "rev-vdW-DF2": 1.66, "RPBE": 2.49, "ωB97M-V on a cluster": 1.83}, "agreement": "The slab's 3 methods with dispersion agree on the sign, and span 0.26 eV, or 15% of r²SCAN+rVV10's value. RPBE, without dispersion, has the same sign as r²SCAN+rVV10.", "zero_point_term_to_add_eV": {"r²SCAN+rVV10": 0.0}}, {"quantity": "reverse barrier", "definition": "The energy of the saddle less that of the path's end.", "eV": {"r²SCAN+rVV10": 1.34, "CCSD(T) on a cluster": 1.52, "HSE06-D3(BJ)": 1.39, "rev-vdW-DF2": 1.05, "RPBE": 0.93, "ωB97M-V on a cluster": 1.31}, "agreement": "The slab's 3 methods with dispersion span 0.34 eV, or 25% of r²SCAN+rVV10's value.", "zero_point_term_to_add_eV": {"r²SCAN+rVV10": -0.04}}, {"quantity": "largest rise", "definition": "Each method's own largest rise from one state to a later one, between the reactants and the products, among the states that it calculated. In r²SCAN+rVV10 it's from the adsorbed complex to the saddle.", "eV": {"r²SCAN+rVV10": 2.05, "CCSD(T) on a cluster": 2.34, "HSE06-D3(BJ)": 2.23, "rev-vdW-DF2": 1.92, "RPBE": 2.49, "ωB97M-V on a cluster": 2.13}, "agreement": "The slab's 3 methods with dispersion span 0.31 eV, or 15% of r²SCAN+rVV10's value.", "zero_point_term_to_add_eV": {"r²SCAN+rVV10": -0.02}}, {"quantity": "adsorption energy", "definition": "The energy of the adsorbed complex less that of the reactants apart. It's negative where the gas binds, before it reacts. Only places near the reacting sites were searched.", "eV": {"r²SCAN+rVV10": -0.31, "CCSD(T) on a cluster": -0.29, "HSE06-D3(BJ)": -0.31, "rev-vdW-DF2": -0.26, "RPBE": 0.14, "ωB97M-V on a cluster": -0.3}, "agreement": "The slab's 3 methods with dispersion agree on the sign, and span 0.05 eV, or 16% of r²SCAN+rVV10's value. RPBE, without dispersion, has the opposite sign to r²SCAN+rVV10.", "zero_point_term_to_add_eV": {"r²SCAN+rVV10": 0.02}}, {"quantity": "reaction energy", "definition": "The energy of the path's end less that of the reactants apart. It's negative where the step releases energy. The product is the minimum in which this path ends, and may not be the lowest.", "eV": {"r²SCAN+rVV10": 0.4, "CCSD(T) on a cluster": 0.53, "HSE06-D3(BJ)": 0.54, "rev-vdW-DF2": 0.62, "RPBE": 1.55, "ωB97M-V on a cluster": 0.52}, "agreement": "The slab's 3 methods with dispersion agree on the sign, and span 0.22 eV, or 55% of r²SCAN+rVV10's value. RPBE, without dispersion, has the same sign as r²SCAN+rVV10.", "zero_point_term_to_add_eV": {"r²SCAN+rVV10": 0.04}}], "rate_constants": {"about": "log₁₀ of rates in s⁻¹ over one saddle at one site, by harmonic transition-state theory. Each takes its method's energies, and r²SCAN+rVV10's quantum vibrations of the atoms that the zero-point terms cover, with those under 50 cm⁻¹ raised to that. The spread is that of the methods with dispersion. It isn't the whole error, since tunnelling, other paths, anharmonic motion and the other atoms' entropy are left out. None is given where a barrier is too low for the theory, or from a molecule that the method binds by under 3kT. They haven't been checked against measurements, and aren't rates of growth or etching.", "tables": [{"of": "From the gas over the saddle. It's for a free site and an ideal gas at 1 Torr, and holds while adsorbed molecules mostly desorb again. None is given where they would mostly fill the site.", "rates": [{"celsius": 25, "log10_per_second": {"r²SCAN+rVV10": -29.0, "CCSD(T) on a cluster": -34.3, "HSE06-D3(BJ)": -32.1, "rev-vdW-DF2": -27.7, "RPBE": -41.6, "ωB97M-V on a cluster": -30.5}, "spread_in_decades": 6.6}, {"celsius": 250, "log10_per_second": {"r²SCAN+rVV10": -16.1, "CCSD(T) on a cluster": -19.1, "HSE06-D3(BJ)": -17.9, "rev-vdW-DF2": -15.4, "RPBE": -23.3, "ωB97M-V on a cluster": -17.0}, "spread_in_decades": 3.7}, {"celsius": 600, "log10_per_second": {"r²SCAN+rVV10": -9.0, "CCSD(T) on a cluster": -10.8, "HSE06-D3(BJ)": -10.1, "rev-vdW-DF2": -8.6, "RPBE": -13.3, "ωB97M-V on a cluster": -9.5}, "spread_in_decades": 2.2}]}, {"of": "From the adsorbed complex over the saddle. The molecule can desorb instead, so this doesn't rank gases by how readily they react.", "rates": [{"celsius": 25, "log10_per_second": {"r²SCAN+rVV10": -22.8, "CCSD(T) on a cluster": -27.8, "HSE06-D3(BJ)": -25.8, "rev-vdW-DF2": -20.6, "RPBE": null, "ωB97M-V on a cluster": -24.1}, "spread_in_decades": 7.2}, {"celsius": 250, "log10_per_second": {"r²SCAN+rVV10": -8.1, "CCSD(T) on a cluster": -11.0, "HSE06-D3(BJ)": -9.8, "rev-vdW-DF2": -6.9, "RPBE": null, "ωB97M-V on a cluster": -8.8}, "spread_in_decades": 4.1}, {"celsius": 600, "log10_per_second": {"r²SCAN+rVV10": -0.3, "CCSD(T) on a cluster": -2.0, "HSE06-D3(BJ)": -1.3, "rev-vdW-DF2": 0.5, "RPBE": null, "ωB97M-V on a cluster": -0.7}, "spread_in_decades": 2.5}]}, {"of": "Backwards from the path's end over the saddle.", "rates": [{"celsius": 25, "log10_per_second": {"r²SCAN+rVV10": -9.3, "CCSD(T) on a cluster": -12.5, "HSE06-D3(BJ)": -10.2, "rev-vdW-DF2": -4.4, "RPBE": -2.5, "ωB97M-V on a cluster": -8.9}, "spread_in_decades": 8.1}, {"celsius": 250, "log10_per_second": {"r²SCAN+rVV10": 0.2, "CCSD(T) on a cluster": -1.6, "HSE06-D3(BJ)": -0.3, "rev-vdW-DF2": 3.0, "RPBE": 4.1, "ωB97M-V on a cluster": 0.4}, "spread_in_decades": 4.6}, {"celsius": 600, "log10_per_second": {"r²SCAN+rVV10": 5.3, "CCSD(T) on a cluster": 4.2, "HSE06-D3(BJ)": 5.0, "rev-vdW-DF2": 7.0, "RPBE": 7.6, "ωB97M-V on a cluster": 5.4}, "spread_in_decades": 2.8}]}]}, "notes": ["A separate search over sites and conformers found no product of this equation alone that lies more than 0.05 eV below this path's."], "states": {"about": "All of these are r²SCAN+rVV10's, unless a key names another method. An atom's number is its place in the cell, and a bonded neighbour is any atom within about 1.3 times the sum of the covalent radii, which at a saddle can be a mere contact. Energies count from the surface before the step, with any arriving gas far away. An imaginary wavenumber is from DFT's curvature along a direction that the optimiser's model gave, so its size is roughly a lower limit. A slab's gap and edges are those of the whole thin slab at its k-points, surface states and underside included, so they aren't the material's own. Where a molecule has no bound empty level, its LUMO is a state of its box. The dipole is the whole cell's, and is positive where its positive end is on top. Bader's charges are from VASP's smooth valence density, in basins that critic2 found, and in tests lay up to 0.23 e from those of our DFT code (about 6% of Si's, and 10% of H's). ", "in_order": [{"state": "the surface before the step", "is": "a minimum", "lengths_Å": {"Si81–O85": 1.61}, "bonded_neighbours_Å": {"Si81": "F111 1.58, O85 1.61, O57 1.61, O78 1.61", "O85": "Si81 1.61, Si61 1.62"}, "bader_charges_e": {"Si81": 3.26, "O85": -1.62}, "gap_eV": {"r²SCAN+rVV10": 6.68, "HSE06-D3(BJ)": 7.75}, "band_edges_from_the_vacuum_eV": {"r²SCAN+rVV10": {"highest_filled": -8.21, "lowest_empty": -1.53}, "HSE06-D3(BJ)": {"highest_filled": -9.15, "lowest_empty": -1.4}}, "dipole_e_Å": -0.08, "angles_deg": {"Si81–O85–Si61": 141}}, {"state": "the arriving gas", "is": "a molecule of PF₃", "lengths_Å": {"F113–P112": 1.57}, "bonded_neighbours_Å": {"P112": "F113 1.57, F114 1.57, F115 1.57", "F113": "P112 1.57"}, "bader_charges_e": {"P112": 2.4, "F113": -0.8}, "homo_lumo_gap_eV": {"r²SCAN+rVV10": 7.1, "HSE06-D3(BJ)": 8.04}}, {"state": "the adsorbed complex", "is": "a minimum off the path, the lowest that was found with the gas whole, which may lie at another site", "energy_eV": -0.31, "lengths_Å": {"F113–P112": 1.58, "P112–O99": 3.07, "P112–Si62": 3.69}, "bonded_neighbours_Å": {"Si62": "O71 1.61, O66 1.61, O46 1.62, O86 1.62", "O99": "H103 0.97, Si75 1.64", "P112": "F114 1.57, F115 1.58, F113 1.58", "F113": "P112 1.58"}, "bader_charges_e": {"Si62": 3.25, "O99": -1.49, "P112": 2.39, "F113": -0.81, "sum over the atoms from the gas": -0.01}, "gap_eV": {"r²SCAN+rVV10": 6.21, "HSE06-D3(BJ)": 7.12}, "dipole_e_Å": -0.18}, {"state": "the path's start", "is": "a minimum", "energy_eV": -0.27, "lengths_Å": {"Si81–F113": 3.49, "O85–P112": 3.87, "F113–P112": 1.58, "Si81–O85": 1.61}}, {"state": "the saddle", "is": "a saddle", "energy_eV": 1.74, "lengths_Å": {"Si81–F113": 2.08, "O85–P112": 2.08, "F113–P112": 1.83, "Si81–O85": 1.71}, "angles_deg": {"P112–F113–Si81": 103, "O85–Si81–F113": 74, "F113–P112–O85": 72, "Si81–O85–P112": 107}, "bonded_neighbours_Å": {"Si81": "F111 1.58, F113 2.08, O78 1.61, O57 1.64, O85 1.71", "O85": "Si61 1.69, Si81 1.71, P112 2.08", "P112": "F115 1.57, F114 1.62, F113 1.83, O85 2.08", "F113": "P112 1.83, Si81 2.08"}, "bader_charges_e": {"Si81": 3.26, "O85": -1.55, "P112": 2.28, "F113": -0.8, "sum over the atoms from the gas": -0.11}, "gap_eV": {"r²SCAN+rVV10": 4.94, "HSE06-D3(BJ)": 6.07}, "dipole_e_Å": -0.1}, {"state": "the path's end", "is": "a minimum", "energy_eV": 0.4, "lengths_Å": {"Si81–F113": 1.57, "O85–P112": 1.62, "F113–P112": 2.6, "Si81–O85": 3.11}, "bonded_neighbours_Å": {"Si81": "F113 1.57, F111 1.59, O57 1.59, O78 1.60", "O85": "P112 1.62, Si61 1.64", "P112": "F115 1.58, F114 1.60, O85 1.62", "F113": "Si81 1.57"}, "bader_charges_e": {"Si81": 3.26, "O85": -1.57, "P112": 2.36, "F113": -0.84, "sum over the atoms from the gas": -0.09}, "gap_eV": {"r²SCAN+rVV10": 5.9, "HSE06-D3(BJ)": 6.74}, "dipole_e_Å": -0.1}]}, "structures": {"about": "Positions in Å of the reacting groups and the atoms that hold them, with the vacuum along +z. The minima and saddles are r²SCAN+rVV10's. The slab is periodic in its plane, so two bonded atoms may be printed a cell apart.", "the path's start": "O57 5.26 11.13 11.67; Si61 7.40 14.06 11.86; O78 3.72 13.12 12.42; Si81 5.08 12.32 12.76; O85 6.34 13.30 12.82; F111 4.91 11.69 14.20; P112 5.77 15.47 15.97; F113 4.90 15.23 14.67; F114 7.16 15.02 15.38; F115 5.41 14.12 16.68", "the saddle": "O57 5.46 11.44 11.58; Si61 7.44 14.12 11.85; O78 3.69 13.08 12.40; Si81 5.05 12.36 12.87; O85 6.39 13.43 12.97; F111 5.00 11.25 13.99; P112 6.36 14.28 14.87; F113 4.71 13.55 14.54; F114 7.95 14.43 14.61; F115 6.61 13.00 15.75", "the path's end": "O57 5.35 11.14 11.69; Si61 7.60 14.35 11.76; O78 3.59 12.86 12.52; Si81 4.55 11.65 12.97; O85 6.66 13.93 13.05; F111 3.75 10.42 13.57; P112 6.97 14.07 14.63; F113 5.40 12.02 14.23; F114 8.15 15.14 14.57; F115 7.93 12.82 14.81"}, "run_times": ["search for the lowest product with the learned potential PET-MAD and D3(BJ) (115 atoms): 603 s on 16 vCPUs (AMD EPYC).", "search for the step's paths with the learned potential PET-MAD and D3(BJ) (115 atoms): 4,120 s on 16 vCPUs (AMD EPYC).", "starts for a second search with the learned potential PET-MAD and D3(BJ) (115 atoms): 271 s on 8 vCPUs (Intel Xeon).", "searches for saddles and their ends with a learned potential, and not DFT (115 atoms): 81 s on one shared H100.", "single points on a second search's paths with the learned potential PET-MAD and D3(BJ) (115 atoms): 94 s on 4 vCPUs (AMD EPYC).", "first guesses at the step's saddles with the learned potential PET-MAD and D3(BJ) (115 atoms): 628 s on 16 vCPUs (AMD EPYC).", "relaxations with a learned potential, and not DFT (115 atoms): 63 s on one shared H100.", "checks of the proposed structures with the learned potential PET-MAD and D3(BJ) (115 atoms): 69 s on 8 vCPUs (AMD EPYC).", "single points of a molecule or a capped cluster in HSE06-D3(BJ), ωB97M-V, r²SCAN+rVV10, in a triple-zeta basis, in PySCF, 5 runs (4 to 15 atoms): 40 to 169 s each on 8 vCPUs (AMD EPYC).", "CCSD(T) of a molecule or a capped cluster in a triple-zeta basis, with MP2 in a quadruple-zeta one, in PySCF, 2 runs (4 to 11 atoms): 28 to 143 s each on 8 vCPUs (AMD EPYC).", "CCSD(T) of a molecule or a capped cluster in a triple-zeta basis, with MP2 in a quadruple-zeta one, in PySCF, 3 runs (15 atoms): 1,414 to 1,838 s each on 16 vCPUs (AMD EPYC)."]}